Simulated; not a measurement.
{"formula": "MgCrV(PO4)2F2", "space_group": "P-1", "property": "a calculation that gave no result", "of": {"calculation": "a core-hole calculation", "settings": {"element": "F", "functional": "hse06"}}, "method": {"name": "a core-hole calculation in HSE06, for the crystal as relaxed in r²SCAN+U (U = 1 eV on Cr and 1 eV on V)", "program": "dft"}, "notes": ["The remaining notes are on the crystal's structure and ground state.", "In our tests on oxides, the gap in r²SCAN with a U missed measured ones by 0.5 eV on average, and was about as often too wide as too narrow.", "r²SCAN+U can choose the wrong magnetic order, or give one to a crystal that really has none."], "structure": {"cell": {"a": 5.087, "b": 5.384, "c": 7.277, "alpha": 110.87, "beta": 108.65, "gamma": 91.8}, "sites": [["Mg", "1a", 0, 0, 0], ["Cr", "1c", 0, 0.5, 0], ["V", "1f", 0.5, 0, 0.5], ["P", "2i", 0.3834, 0.6038, 0.7453], ["O", "2i", 0.1791, 0.6812, 0.8688], ["O", "2i", 0.3095, 0.3103, 0.0897], ["O", "2i", 0.3231, 0.3014, 0.6261], ["O", "2i", 0.3466, 0.769, 0.6112], ["F", "2i", 0.1443, 0.8538, 0.2311]], "relaxed_in": "r²SCAN+U (U = 1 eV on Cr and 1 eV on V)", "starting_structure": "a calculated one from the Materials Project"}, "ground_state": {"method": "r²SCAN+U", "program": "dft", "energy_above_hull_meV_per_atom": 39, "magnetic_order": "antiferromagnetic"}, "notes_on_the_results": {"notes": ["The supercell needed more memory than a run is given here."]}, "run_times": {"this_calculation": ["HSE06 single point (30 atoms, 32 k-points, spin-polarised): 11 min on 16 vCPUs (AMD EPYC).", "PBEsol+U DFPT permittivity and Born charges with their ground state (30 atoms, 64 k-points, further k-points of its own for the field's response, spin-polarised): 2.1 min on 16 vCPUs (AMD EPYC).", "pydefect, image-charge correction: 2 s on 4 vCPUs (AMD EPYC).", "HSE06 ΔSCF core-level binding energy from a ground state and a core-hole run, out of memory (120 atoms, 8 k-points, spin-polarised): 31 s on 32 vCPUs (Intel Xeon).", "Together these used 3.7 vCPU-hours."]}}